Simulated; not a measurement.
{"formula": "InSn2Bi", "space_group": "Fm-3m", "property": "optical response and colour of a metal", "method": {"name": "r²SCAN+rVV10", "program": "dft", "known_error": "In our tests on 21 metals, its reflectance near 633 nm missed the measured one by 4 percentage points in the median, but by 19 to 28 in copper, TiN and AuAl₂, and in an earlier test by 38 in VN."}, "notes": ["The spectrum is that of independent particles, without local fields or spin–orbit coupling. The free electrons' damping isn't calculated, but taken as 0.1 eV. The transitions between bands are smeared by 0.1 eV, and their lifetimes, which would smooth peaks and dips, are left out.", "A reflectance is a flat surface's at normal incidence, and the colour is that of its mirror reflection in daylight. They and ε are means over polarisations. The film is free-standing and has that mean ε, and the sunlight is AM1.5G. The sphere is far smaller than the wavelength, and a value for a range is a mean over photon energy. The dip is the lowest clear local minimum from 390 to 750 nm, and its place is only rough.", "The lowest plasmon is taken as the first energy at which ε₁ rises through zero with an ε₂ under 2, or under 5 if that zero is sharp. The strongest peak of energy loss can lie far higher. Over 8 eV ε₁ often grazes zero, so the plasmon can be many eV wide, and another zero could have counted. Its energy hasn't been tested against measurement."], "structure": {"cell": {"a": 7.627}, "sites": [["In", "4a", 0, 0, 0], ["Sn", "8c", 0.25, 0.25, 0.25], ["Bi", "4b", 0.5, 0.5, 0.5]], "relaxed_in": "r²SCAN+rVV10", "starting_structure": "a calculated one from the Alexandria database"}, "values": {"unscreened_plasma_energy_of_free_electrons_eV": 10.28, "lowest_plasmon_eV": 12.79, "interband_onset_eV": null, "reflectance_percent": {"450 nm": 86, "550 nm": 79, "633 nm": 78, "650 nm": 78}, "permittivity_at_633_nm": {"ε1": -26, "ε2": 27}, "dip_in_reflectance": {"wavelength_nm": 620, "reflectance_percent": 78}, "interband_ε2": {"0.5 eV": 66, "0.75 eV": 41, "1 eV": 30, "1.25 eV": 24, "1.5 eV": 22, "2 eV": 26, "3 eV": 8.0, "5 eV": 2.4}, "plasmonic_quality_−ε1/ε2_at_633_nm": 0.96, "colour_CIELAB": {"L*": 91, "a*": 1, "b*": -5, "C*": 5}, "sunlight_absorbed_by_an_opaque_piece_percent": 14, "daylight_through_a_10_nm_film_percent": 11, "absorption_of_a_small_sphere_in_water_um2_per_um3": {"400 to 700 nm": 5.3, "700 to 1350 nm": 1.5}, "mean_interband_ε2_from_800_to_2500_nm": 34}, "ground_state": {"method": "r²SCAN+rVV10", "program": "dft", "energy_above_hull_meV_per_atom": 182, "magnetic_order": "none"}, "notes_on_the_results": {"notes": ["With the transitions between bands, the lowest plasmon lies at 12.79 eV, where the mean ε₁ rises through zero and ε₂, with the free electrons' part, is 0.32.", "Up to 8 eV, the mean ε₂ of the transitions between bands has a local peak of 2.6 at 5.1 eV. It is already over 1 at 0.3 eV, the lowest energy that is looked at, so no onset is given. A clear window, in which it stays under 1 just above the plasmon, is looked for only where the plasmon lies under 5 eV.", "The absorption of a small sphere of it in water has no strong, clear peak between 0.5 and 5 eV, but rises to 114 μm² per μm³ by 5 eV. The sphere's plasmon needs ε₁ near −3.5 and a small ε₂."]}, "run_times": {"this_property": ["r²SCAN+rVV10 single point with independent-particle optics (4 atoms, 8×8×8 k-mesh, 64 bands, k·p interpolation between the k-points): 48 s on 4 vCPUs (Intel Xeon)."]}}